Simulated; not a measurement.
{"property": "migration barrier of a dopant or an impurity", "host": "BN", "host_structure": "zinc-blende", "guest": "Ge", "defect": "interstitial Ge", "charge": 0, "unpaired_electrons": 0, "choice_of_charge": "A rough first look in r²SCAN tried the charges +4, +2 and 0. This one was taken as the lowest of those over part of the gap. It needn't be the stable one at a given Fermi level.", "definition": "The highest point of the lowest path that was found on which the guest can travel without end in at least one direction, counted from the defect's lowest form (a form is a relaxed local minimum), at a fixed charge and spin. As for diffusion in equilibrium, the path needn't pass through that form, though a guest that starts there has to get out of it first. The guest may take a host atom's site while that atom stays beside it (within 3.3 Å for the lowest form, unless the path has a lower one, and about 4.7 Å on the way, or 0.3 Å more in the larger cell). It leaves out the energy to form the defect, and any trapping at others.", "method": "Plane-wave PAW DFT in our DFT code, on the host's r²SCAN lattice, with the supercell fixed and all atoms free. Forms were relaxed from many starts and joined by climbing-image elastic bands, in r²SCAN at 420 eV, in 128 sites with one mean-value k-point. The search then went on from its low forms and hops in 432 sites with the Γ point. In all it took 235 relaxations and 225 bands in r²SCAN. r²SCAN's barrier is from single points on the deciding structures, at 520 eV with one mean-value k-point. HSE06's adds to each of those the change from r²SCAN to HSE06 in the 128-site cell, where both relaxed the forms and the bands. HSE06 had no search of its own. The barrier has no spin polarisation. Single points at 420 eV, with the searches' k-points, then tested the lowest form and the highest saddle against r²SCAN's triplet and, if that lay under 2.5 eV above, against a start with opposite spins. Warnings about magnetism can come from those. There is no zero-point, thermal, spin–orbit or added dispersion term.", "known_errors": "Against measured barriers of interstitials, r²SCAN missed 13 in covalent semiconductors, mostly silicon, by 0.11 eV on average (at worst 0.75 too low); 5 of H, Li and He in TiO₂, SnO₂ and In₂O₃ by 0.42 eV on average (at worst 1.15 too low); and 10 loosely measured ones, most in nitrides, by 0.43 eV on average (at worst 1.15 too low). HSE06 did about as well. None was of a halogen or in HfO₂, ZrO₂ or Al₂O₃, and a measured barrier can include trapping or be along a harder direction. The search can miss a lower form or path. A second one, with other random starts and twice the effort, moved 3 of 97 barriers by over 0.1 eV. VASP, on the same structures, came within 0.02 eV of 18 r²SCAN barriers of closed-shell defects in hosts with a gap, on average, and 0.11 at worst.", "migration_barrier_eV": {"r2SCAN": 6.01, "HSE06": 6.1}, "r2SCAN_barrier_is_for_travel": "in all three dimensions", "directions": {"about": "These are r²SCAN's as relaxed, and those by extent count from form A. Directions and planes are in the conventional cell, and stand for their equivalents, which together may span more dimensions than one path does. All but the lowest had a lighter search, and so are upper bounds.", "r2SCAN_barriers_by_extent_of_travel_eV": {"in all three dimensions": 5.99}, "if_it_never_rests_on_a_host_site": {"r2SCAN_barrier_eV": 3.03, "from_a_form_whose_r2SCAN_energy_is_eV": 2.96, "which_is": "Ge 0.8 Å from a site of B, with a displaced B atom 2.1 Å from it. Nearest to the guest are 3 N at 1.74 to 1.80 Å and 2 B at 1.93 to 2.13 Å."}}, "path": {"about": "Structures and energies here are r²SCAN's as relaxed, before the final single points, and energies count from form A. A letter stands for all of a form's copies by symmetry, and a hop may be taken either way. Up to five of the lowest forms are listed, with those on the path. Other atoms than those named may lie well off their sites.", "forms": {"A": {"r2SCAN_energy_eV": 0.0, "is": "Ge 0.3 Å from a site of B, with a displaced B atom 2.0 Å from it. Nearest to the guest are 4 N at 1.81 to 1.95 Å and 1 B at 1.97 Å."}, "B": {"r2SCAN_energy_eV": 1.49, "is": "Ge on a site of B, with a displaced B atom 2.9 Å from it. Nearest to the guest are 4 N at 1.76 to 1.78 Å."}, "C": {"r2SCAN_energy_eV": 1.91, "is": "Ge on a site of B, with a displaced B atom 2.5 Å from it. Nearest to the guest are 4 N at 1.76 to 1.80 Å."}, "D": {"r2SCAN_energy_eV": 2.13, "is": "Ge on a site of B, with a displaced B atom 3.2 Å from it. Nearest to the guest are 3 N at 1.78 to 1.84 Å, 1 B at 1.93 Å and 1 N at 2.10 Å."}, "E": {"r2SCAN_energy_eV": 2.22, "is": "Ge on a site of B, with a displaced B atom 2.0 Å from it. Nearest to the guest are 4 N at 1.76 to 1.79 Å and 2 B at 1.99 to 2.19 Å."}, "F": {"r2SCAN_energy_eV": 2.34, "is": "Ge 0.5 Å from a site of B, with a displaced B atom 2.8 Å from it. Nearest to the guest are 4 N at 1.80 to 2.02 Å and 1 B at 2.07 Å."}, "G": {"r2SCAN_energy_eV": 2.96, "is": "Ge 0.8 Å from a site of B, with a displaced B atom 2.1 Å from it. Nearest to the guest are 3 N at 1.74 to 1.80 Å and 2 B at 1.93 to 2.13 Å."}, "H": {"r2SCAN_energy_eV": 3.41, "is": "Ge 0.5 Å from a site of B, with a displaced B atom 2.5 Å from it. Nearest to the guest are 3 N at 1.75 to 1.79 Å, 1 B at 2.06 Å and 1 N at 2.15 Å."}, "I": {"r2SCAN_energy_eV": 4.78, "is": "Ge 0.6 Å from a site of N, with a displaced N atom 1.6 Å from it. Nearest to the guest are 1 N at 1.61 Å and 2 B at 1.75 Å."}, "J": {"r2SCAN_energy_eV": 4.86, "is": "Ge 0.7 Å from a site of B, with a displaced B atom 1.8 Å from it. Nearest to the guest are 3 N at 1.79 to 1.91 Å and 2 B at 1.81 to 1.94 Å."}}, "hops": [{"hop": 1, "between": ["A", "B"], "largest_moves": "B by 1.4 Å", "r2SCAN_energies_along_it_eV": [0.0, 0.36, 0.91, 1.56, 2.67, 1.49]}, {"hop": 2, "between": ["B", "F"], "largest_moves": "N by 0.8 Å, B by 0.7 Å and Ge by 0.5 Å", "r2SCAN_energies_along_it_eV": [1.49, 2.23, 3.53, 3.1, 2.68, 2.34]}, {"hop": 3, "between": ["F", "H"], "largest_moves": "N by 0.8 Å and B by 0.7 Å", "r2SCAN_energies_along_it_eV": [2.34, 2.75, 3.18, 3.43, 3.41]}, {"hop": 4, "between": ["G", "H"], "largest_moves": "B by 1.0 Å", "r2SCAN_energies_along_it_eV": [2.96, 3.87, 4.54, 4.04, 3.41]}, {"hop": 5, "between": ["J", "G"], "largest_moves": "N by 0.6 Å, B by 0.5 Å and N by 0.5 Å", "r2SCAN_energies_along_it_eV": [4.86, 4.9, 4.33, 3.28, 2.96]}, {"hop": 6, "between": ["J", "I"], "largest_moves": "B by 1.4 Å and Ge by 1.0 Å", "r2SCAN_energies_along_it_eV": [4.86, 5.37, 5.99, 5.78, 5.37, 4.78], "is_the_highest": true}, {"hop": 7, "between": ["A", "A"], "largest_moves": "B by 1.3 Å", "r2SCAN_energies_along_it_eV": [0.0, 0.85, 1.28, 1.29, 0.93, 0.4, 0.0]}], "a_sequence_of_hops_that_repeats": [1, 2, 3, 4, 5, 6, 6, 5, 4, 3, 2, 1, 7], "at_the_highest_saddle": "Nearest to the guest are 2 N at 1.72 to 1.81 Å, 2 B at 1.81 to 1.96 Å and 1 N at 2.07 Å."}, "r2SCAN_as_relaxed_by_sites_in_the_supercell_eV": {"128": 5.91, "432": 5.99, "128, for the larger cell's form and saddle": 5.91}, "structures": {"about": "The cells are the host's r²SCAN ones. The atoms are those within 4.5 Å of the guest, in Å from it, as r²SCAN relaxed them. The saddle needn't lie beside the lowest form.", "space_group": "F-43m (216)", "conventional_cell_ang": [[3.61, 0.0, 0.0], [0.0, 3.61, 0.0], [0.0, 0.0, 3.61]], "supercell_ang": [[0.0, 10.829, 10.829], [10.829, 0.0, 10.829], [10.829, 10.829, 0.0]], "lowest_form": ["Ge 0.00 0.00 0.00", "N -0.79 1.31 0.96", "N 1.31 -0.79 0.96", "N -0.74 -0.74 -1.56", "N 1.16 1.16 -1.05", "B -1.33 -1.33 0.58", "B -1.61 -1.61 -0.83", "B -1.62 0.31 1.85", "B 0.32 -1.62 1.85", "B -1.60 2.09 -0.06", "B 2.09 -1.60 -0.06", "B -1.62 0.27 -2.11", "B 0.27 -1.62 -2.11", "B 2.09 0.22 1.77", "B 0.22 2.09 1.76", "N -0.58 -2.55 1.04", "N -2.55 -0.58 1.04", "B 0.23 2.05 -1.92", "B 2.05 0.23 -1.92", "N -0.65 -0.65 2.71", "N -2.45 1.11 -1.00", "N 1.11 -2.46 -1.00", "B 2.03 2.03 -0.09", "N 1.14 1.14 2.64", "N -0.67 2.94 -0.99", "N 2.94 -0.67 -0.99", "N -0.67 1.18 -2.88", "N 1.18 -0.67 -2.88", "N 2.94 1.13 0.82", "N 1.13 2.94 0.82", "B -3.37 0.23 -0.05", "B 0.23 -3.37 -0.05", "B 0.25 0.25 3.57", "B 0.24 0.24 -3.75", "N -2.56 -2.56 -1.23", "B 0.23 3.84 -0.09", "B 3.84 0.23 -0.09", "N -2.51 1.19 2.71", "N 1.19 -2.51 2.71", "N -2.55 -0.66 -2.92", "N -0.66 -2.55 -2.92", "N -2.51 2.97 0.82", "N 2.97 -2.51 0.82", "N -0.67 2.98 2.66", "N 2.98 -0.67 2.66", "B -1.56 -3.41 1.79", "B -3.41 -1.56 1.79", "B -1.57 -1.57 3.57", "N 1.13 2.95 -2.81", "N 2.95 1.13 -2.81", "N 2.94 2.94 -0.99", "B -3.45 -1.57 -2.02", "B -1.57 -3.45 -2.02", "B -3.39 2.06 1.74", "B 2.06 -3.39 1.74", "B -3.38 2.03 -1.90", "B 2.03 -3.38 -1.90", "B -1.59 -1.59 -3.78", "N -2.48 -2.48 2.66", "B -1.58 2.07 3.57", "B 2.07 -1.58 3.57", "N -4.26 -0.68 -1.00", "N -0.68 -4.26 -1.00"], "highest_saddle": ["Ge 0.00 0.00 0.00", "N -0.55 0.60 1.51", "N 1.49 0.50 -0.91", "B 0.17 -1.76 0.39", "B -1.43 1.35 -0.06", "N -0.46 -1.76 -0.99", "B -1.35 -0.49 -1.73", "B 0.48 1.36 -1.79", "N 1.50 -1.62 1.02", "N -0.45 2.27 -0.88", "B -1.36 -0.48 2.03", "B 0.46 1.38 2.08", "N -2.37 0.40 -0.88", "B 2.30 1.32 0.08", "N -0.44 0.39 -2.65", "N 1.35 2.20 1.00", "B -1.48 -2.38 0.03", "N -2.27 -1.40 0.97", "B 2.28 -0.53 -1.73", "B 2.27 -0.52 1.89", "B 0.49 -2.47 -1.84", "B 0.45 3.11 0.08", "B 0.50 -2.36 2.04", "N 1.40 0.38 2.85", "B -3.19 -0.50 0.07", "N -0.43 -1.45 2.86", "N 1.37 -1.45 -2.64", "N -2.27 2.21 0.98", "N 3.16 0.38 0.98", "B 2.35 -2.42 0.08", "N -0.40 -3.22 0.95", "N 3.18 -1.44 -0.82", "B 0.46 -0.53 -3.54", "N 1.41 -3.31 -0.86", "N -2.31 0.39 2.87", "N -0.44 2.29 2.91", "N 1.37 2.23 -2.67", "N -2.25 -1.44 -2.64", "B 0.48 -0.51 3.73", "B -1.36 3.13 -1.75", "B -1.35 3.10 1.91", "B -3.21 1.29 -1.76", "B -3.16 1.29 1.90", "N 3.19 2.22 -0.82", "B -1.35 1.29 -3.54", "N -2.30 -3.28 -0.84", "B 4.07 -0.53 0.08", "N -2.26 2.20 -2.64", "N -0.45 4.00 0.99", "N 3.18 0.38 -2.64", "B -1.36 1.31 3.74", "N -4.07 0.39 0.99", "B 0.50 -4.18 0.05", "B 2.27 3.11 -1.73", "B 2.26 3.10 1.90", "N -0.44 -3.31 -2.70", "B -3.17 -2.33 -1.74", "N 1.36 4.00 -0.82", "B -3.16 -2.31 1.89", "N -4.07 -1.43 -0.83", "B 2.27 1.29 -3.54", "B -3.17 3.10 0.08", "B -1.35 -2.35 -3.55", "N 3.18 -1.44 2.80"]}, "warnings_in_any_run_including_those_set_aside": {"cutoff_below_recommended": "The cutoff of 420 eV is below the recommended 500 eV.", "neb_end_point": "The first end point is at least 2.504 eV higher than another geometry on the same side of the energy maximum, so the barrier from this end point is underestimated.", "barrier_in_doubt": "The path is highest at an end point, so it has no barrier, to the accuracy of force_tolerance.", "lost_moment": "An atom or the cell lost its initial magnetic moment."}, "run_times": ["a first look at one charge, with several r²SCAN relaxations side by side, in our DFT code (129 atoms): 106 s on 16 vCPUs (AMD EPYC).", "a stretch of the search, which is many r²SCAN relaxations and elastic bands, in our DFT code, 8 runs (129 to 433 atoms): 3,794 to 10,509 s each on 16 vCPUs (AMD EPYC).", "r²SCAN single point, in our DFT code, 2 runs (129 atoms): 13 to 17 s each on 16 vCPUs (AMD EPYC).", "r²SCAN single point, at the higher cutoff and on the finer mesh, in our DFT code, 6 runs (433 atoms): 53 to 60 s each on 16 vCPUs (AMD EPYC).", "relaxations in r²SCAN and then in HSE06, in our DFT code (129 atoms): 71 s on 16 vCPUs (AMD EPYC).", "elastic bands in r²SCAN and then in HSE06, with their ends' relaxations, in our DFT code, 5 runs (129 atoms): 229 to 472 s each on 16 vCPUs (AMD EPYC).", "HSE06 single point, in our DFT code (129 atoms): 36 s on 16 vCPUs (AMD EPYC).", "r²SCAN single points that test a closed shell against spin-polarised states, in our DFT code (433 atoms): 226 s on 16 vCPUs (AMD EPYC).", "r²SCAN and HSE06 single points that test a closed shell against spin-polarised states, in our DFT code, 2 runs (129 atoms): 170 to 184 s each on 16 vCPUs (AMD EPYC)."]}